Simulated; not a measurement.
{"formula": "FeP4", "space_group": "P2_1/c", "property": "elastic stiffness", "method": {"name": "r²SCAN, from the stresses under strains of about 1% with the atoms relaxed, at 0 K", "program": "dft", "known_error": "In our tests of r²SCAN on semiconductors and insulators without moments, the bulk modulus was typically 6% from the measured one (167 crystals), and the shear modulus 4%, mostly too high (57)."}, "notes": ["The constants are the independent ones, in Voigt's notation, with x along a and y in the plane of a and b.", "The first three moduli are a polycrystal's, as Hill's means of Reuss's and Voigt's bounds, and they give the sound speeds and the Debye temperature. The hydrostatic bulk modulus is a single crystal's, in the limit of zero pressure. The minimum conductivity is Cahill's estimate of what vibrations alone would carry in the same solid fully disordered, at high temperature, and isn't the crystal's.", "An elastically stable crystal can still have unstable vibrations.", "The remaining notes are on the crystal's structure and ground state.", "A real form can lie above another if it is made at high pressure or temperature. DFT can also misrank two forms, as r²SCAN puts rutile above anatase, and hcp Co above bcc.", "r²SCAN puts the magnetic metals Cr, Fe and Co too low in energy beside many of their compounds, so one that has been made can seem unstable, most of all where that element is among its competing phases.", "The gap in r²SCAN is typically 20 to 30% too narrow, by our tests."], "caution": "The crystal's structure or ground state is in some doubt; see the notes after the results.", "values": {"bulk_modulus_GPa": 143, "shear_modulus_GPa": 124, "young_modulus_GPa": 289, "poisson_ratio": 0.16, "elastically_stable": true, "elastic_constants_GPa": {"C11": 276, "C12": 75.9, "C13": 78.7, "C22": 283, "C23": 78.8, "C33": 265, "C44": 151, "C55": 142, "C66": 145, "C15": -1.9, "C25": 13.1, "C35": -7.9, "C46": 18.9}, "density_g_per_cm3": 4.15, "hydrostatic_bulk_modulus_GPa": 143, "bulk_modulus_bounds_GPa": [143, 143], "shear_modulus_bounds_GPa": [121, 127], "universal_anisotropy_index": 0.24, "bulk_over_shear_modulus": 1.16, "young_moduli_along_x_y_z_GPa": [242, 247, 229], "linear_compressibilities_along_x_y_z_per_TPa": [2.32, 2.25, 2.42], "longitudinal_sound_speed_km_per_s": 8.63, "transverse_sound_speed_km_per_s": 5.47, "mean_sound_speed_km_per_s": 6.01, "debye_temperature_K": 736, "minimum_lattice_thermal_conductivity_W_per_m_K": 1.8}, "measured": ["Measured: density 4.13 g/cm³ (monoclinic, 298 K, X-ray density)."], "structure": {"cell": {"a": 4.615, "b": 13.641, "c": 6.997, "beta": 101.57}, "sites": [["Fe", "2a", 0, 0, 0], ["Fe", "4e", 0.1426, 0.1695, 0.3812], ["P", "4e", 0.0725, 0.7249, 0.8644], ["P", "4e", 0.1961, 0.5535, 0.2506], ["P", "4e", 0.2636, 0.6129, 0.6953], ["P", "4e", 0.3455, 0.1072, 0.1465], ["P", "4e", 0.3686, 0.056, 0.5706], ["P", "4e", 0.4927, 0.2195, 0.9686]], "relaxed_in": "r²SCAN", "starting_structure": "a calculated one from the Materials Project"}, "ground_state": {"method": "r²SCAN", "program": "dft", "energy_above_hull_meV_per_atom": 6, "magnetic_order": "none"}, "notes_on_the_results": {"notes": ["The remaining notes are on the crystal's structure and ground state.", "The crystal lies 6 meV per atom above another structure of this formula, a measured one (COD 1539808) in space group C2/c."]}, "run_times": {"this_property": ["r²SCAN relaxation in a fixed cell for the elastic constants, 8 runs (30 atoms, 56 k-points, 4 steps): 20 to 42 s each on 16 vCPUs (AMD EPYC), summing to 4.3 min."]}}